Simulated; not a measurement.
{"formula": "GaAl4Sb5", "space_group": "Imm2", "property": "point defect", "of": {"defect": "Si on Ga's site"}, "method": {"name": "HSE06 supercell at one k-point, with the atoms held where r²SCAN+rVV10 left them after a search in PBEsol, and corrected for its size", "program": "VASP 6.6.1, with our DFT code for the band gap and the permittivities, and pydefect 0.10.1 for the correction", "known_error": "Twenty donors' levels were 0.13 eV from measured ones on average, but the eight deeper than 0.1 eV were 0.3 off and the worst 1.2."}, "notes": ["Charges from +1 to −3 were calculated, in a supercell of 50 atoms whose images lie 10.7 Å apart. There, at one mean-value k-point, away from Γ, VASP relaxed 18 defect structures with PBEsol, and then, with r²SCAN+rVV10, the best at each charge that the defect held. A relaxation stops, often at its first step in the second functional, once it is predicted to gain under 4 meV more in the first or 8 meV in the second, and that gain is counted. One that runs out of steps may have up to 50 meV left. The size correction (after Kumagai and Oba) uses a static permittivity of 12.2 to 12.3 by axis.", "Only the nearest neighbours are listed, so longer bonds may be left out.", "The remaining notes are on the crystal's structure and ground state.", "The gap in r²SCAN+rVV10 is typically 20 to 30% too narrow, by our tests.", "With spin–orbit coupling a gap in r²SCAN+rVV10 is usually too narrow, so it needn't be nearer the real one than the gap without."], "values": {"host_band_gap_eV": 1.6, "stable_charges": [1, -1], "further_charges_may_be_stable": true, "transition_levels": [{"charges": "+1/-1", "above_valence_band_eV": 1.48, "below_conduction_band_eV": 0.12}]}, "structure": {"cell": {"a": 4.35, "b": 21.729, "c": 6.142}, "sites": [["Ga", "2a", 0, 0, 0], ["Al", "4d", 0, 0.1996, 0.0005], ["Al", "4d", 0, 0.4004, 0.0001], ["Sb", "2b", 0, 0.5, 0.7476], ["Sb", "4d", 0, 0.0994, 0.7503], ["Sb", "4d", 0, 0.2999, 0.7506]], "relaxed_in": "r²SCAN+rVV10", "starting_structure": "a calculated one from the Materials Project"}, "ground_state": {"method": "r²SCAN+rVV10", "program": "our DFT code", "energy_above_hull_meV_per_atom": 1, "magnetic_order": "none"}, "notes_on_the_results": {"notes": ["VASP then ran HSE06 on three of the defect's structures and on the perfect cell, with the atoms held. Those are the states that were stable in r²SCAN or might become so, and the hybrid hasn't tested any other charge. The valence-band top is the perfect cell's highest level, moved by r²SCAN's step from its k-point to the true top, and the gap of 1.6 eV is HSE06's by our DFT code. These values leave out spin–orbit coupling, which narrows the ground state's gap by 0.22 eV.", "As the Fermi level rises through the gap, the defect's charge goes from +1 to −1. (+1/−1) lies 1.48 eV above the valence-band top and 0.12 eV below the conduction-band bottom. It takes more than one electron at once, but there the charge 0 lies 0.00 eV higher, so near that a negative U isn't shown.", "Counting from the valence-band top, the study from r²SCAN+rVV10's energies, in the same gap, has (+1/−1) at 1.38 eV.", "At a charge of +1, it has 4 Sb at 2.61 Å, where Ga had 4 Sb at 2.65 Å. At a charge of −1, it has 3 Sb at 2.64 Å and 3 Al at 3.03 to 3.15 Å, where Ga had 4 Sb at 2.65 Å (of which 1 Sb is now 4.05 Å away), and lies 1.7 Å off the site."]}, "run_times": {"this_property": ["Our DFT code, r²SCAN single point, 2 runs (10 atoms): 7 s (36 k-points) and 18 s (200 k-points) on 4 vCPUs (Intel Xeon).", "Our DFT code, r²SCAN single point with band energies, 4 runs (10 atoms): from 9 s (36 k-points, bands at 10 k-points) to 20 s (36 k-points, bands at 62 k-points) on 4 vCPUs, summing to 60 s.", "Our DFT code, HSE06 single point with band energies (10 atoms, 64 k-points, bands at 3 k-points): 2.0 min on 16 vCPUs (AMD EPYC).", "Our DFT code, r²SCAN DFPT Γ-point phonons, permittivity and Born charges with their ground state (10 atoms, 64 k-points, 432-point k-mesh for the density and further k-points of its own for the field's response): 2.0 min on 16 vCPUs (AMD EPYC).", "pydefect, finite-size charge corrections, 21 runs: 2 to 3 s each on 4 vCPUs, summing to 51 s.", "Its runs, timed or not, include those on the perfect crystal, and the semilocal search for the defect's structures."]}}